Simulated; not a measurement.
{"formula": "HfV3In2C2", "space_group": "P3m1", "property": "relaxed structure and formation energy", "method": {"name": "r²SCAN", "program": "dft", "known_error": "On magnetic metals in our tests, it missed measured formation enthalpies by 0.08 eV per atom and volumes by 2% on average. Its competing phases and elements may have used any of our builds. Put on one zero, their energies agreed within 0.13 meV per atom in nine of ten, but about one magnetic run in fifty ended in another state."}, "notes": ["A learned potential took the relaxation's first steps, and DFT finished it. No distortion of lower symmetry was looked for, except any that an order of spins or orbitals brings, so the crystal may be unstable against one.", "The values with spin–orbit coupling rest on a further run, with no atom moved and the spins started along c. All the others leave it out.", "The hull is built from a list of measured and predicted phases of these elements, in the same method. Most of those were relaxed by a learned potential and then loosely by DFT, which in a few left the potential's cell as it was.", "In our tests the cohesive energies of 22 transition metals missed by 0.4 eV per atom on average, and a compound carries its elements' errors in proportion.", "The states at the Fermi level are averaged over about 0.1 eV.", "A label such as V1 counts that element's sites, in the structure's order.", "Our list of phases has no other structure of this formula, so none was compared."], "caution": "Some of these results are doubtful; see the notes after them.", "values": {"formation_energy_eV_per_atom": -0.485, "energy_above_hull_meV_per_atom": 54, "cohesive_energy_eV_per_atom": 5.54, "band_gap_eV": 0.0, "states_at_fermi_level_per_eV_per_atom": 0.53, "unenhanced_sommerfeld_coefficient_mJ_per_K2_per_mol_of_atoms": 1.25, "density_g_per_cm3": 8.42, "volume_Å3_per_atom": 14.43, "magnetic_order": "antiferromagnetic", "kind_of_order_is_decided_in_this_method": false, "net_moment_μB_per_formula_unit": 0.0, "formation_energy_with_spin_orbit_eV_per_atom": -0.489, "band_gap_with_spin_orbit_eV": 0.0, "states_at_fermi_level_with_spin_orbit_per_eV_per_atom": 0.53, "dimensions_of_bonding": 3, "is_polar": true, "nearest_neighbours_Å": {"V–C": 2.05, "Hf–C": 2.23, "V–In": 2.92}, "neighbours": {"Hf": "3 C at 2.23 Å, 3 V at 2.94 Å, 6 Hf at 3.11 Å and 3 In at 3.12 Å", "V1 and V2": "3 C at 2.05 Å, 9 V (3 at 2.67 and 6 at 3.11 Å) and 3 In at 2.92 to 2.93 Å", "V3": "3 C at 2.06 Å, 3 In at 2.92 Å, 3 Hf at 2.94 Å and 6 V at 3.11 Å", "In1": "6 V (3 at 2.92 and 3 at 2.93 Å) and 6 In at 3.11 Å [anticuboctahedron]", "In2": "3 V at 2.92 Å, 6 In at 3.11 Å and 3 Hf at 3.12 Å [anticuboctahedron]", "C1": "6 V at 2.05 Å [CV₆ octahedron, angles 81 to 99°]", "C2": "3 V at 2.06 Å and 3 Hf at 2.23 Å [CV₃Hf₃ octahedron, angles 86 to 98°]"}, "lowest_mixture_of_other_formulas": [{"formula": "V2InC", "space_group": "P6_3/mmc", "share_of_atoms": 0.417, "formation_energy_eV_per_atom": -0.438, "structure_is_from": "the Materials Project"}, {"formula": "Hf3InC2", "space_group": "P6_3/mmc", "share_of_atoms": 0.25, "formation_energy_eV_per_atom": -0.935, "structure_is_from": "Alexandria"}, {"formula": "V2C", "space_group": "Pnma", "share_of_atoms": 0.188, "formation_energy_eV_per_atom": -0.572, "structure_is_by_analogy": true}, {"formula": "V2In5", "space_group": "P4/mbm", "share_of_atoms": 0.146, "formation_energy_eV_per_atom": -0.106, "structure_is_by_analogy": true}], "energy_above_that_mixture_meV_per_atom": 54}, "structure": {"cell": {"a": 3.11, "c": 13.78}, "sites": [["Hf", "1a", 0, 0, 0], ["V", "1a", 0, 0, 0.3524], ["V", "1b", "1/3", "2/3", 0.4959], ["V", "1b", "1/3", "2/3", 0.8314], ["In", "1a", 0, 0, 0.6641], ["In", "1b", "1/3", "2/3", 0.1851], ["C", "1c", "2/3", "1/3", 0.4238], ["C", "1c", "2/3", "1/3", 0.9045]], "relaxed_in": "r²SCAN", "before_relaxation": {"source": "a calculated one from the Open Quantum Materials Database", "space_group": "P3m1", "cell": {"a": 3.103, "c": 13.913}, "sites": [["Hf", "1a", 0, 0, 0], ["V", "1a", 0, 0, 0.3528], ["V", "1b", "1/3", "2/3", 0.4962], ["V", "1b", "1/3", "2/3", 0.8298], ["In", "1a", 0, 0, 0.6636], ["In", "1b", "1/3", "2/3", 0.186], ["C", "1c", "2/3", "1/3", 0.4243], ["C", "1c", "2/3", "1/3", 0.9038]]}}, "notes_on_the_results": {"notes": ["Through its 3 C, Hf shares edges with 3 V, and corners with 6 Hf (Hf–C–Hf 89°) and 3 V. Through their 3 C, V1 and V2 each share edges with 3 V, and corners with 9 V (V–C–V 99 to 180°). Through its 3 C, V3 shares edges with 3 Hf, and corners with 3 Hf and 6 V (V–C–V 98°). That count leaves out In.", "The formation energy is relative to hcp Hf, bcc V, tetragonal In and graphite.", "The V₂C in the mixture lies 9 meV per atom below a measured form, which is in space group Pbcn (COD 1533881).", "The magnetic order is undecided, since the lowest states are too close to rank with confidence. DFT often gives a metal weak moments that the real one lacks, so this one's may not be real."]}, "run_times": {"relaxation_and_ground_state": ["The learned potential PET-OMat, first guess at the structure, which DFT may not use (8 atoms): 10 s on 4 vCPUs (AMD EPYC).", "r²SCAN single point (8 atoms, 144 k-points, spin-polarised): 1.9 min on 4 vCPUs (AMD EPYC).", "r²SCAN single point, 7 runs (16 atoms, 144 k-points, spin-polarised, light settings): 1.8 to 8.9 min each on 16 vCPUs, summing to 30 min.", "r²SCAN relaxation, 4 runs: from 10 s (8 atoms, 432 k-points, 6 steps) to 45 s (16 atoms, 160 k-points, spin-polarised, 5 steps) on 16 vCPUs (AMD EPYC), summing to 1.8 min.", "r²SCAN single point, 9 runs: from 8 s (8 atoms, 288 k-points, light settings) to 2.6 min (16 atoms, 144 k-points, spin-polarised, light settings) on 4 vCPUs, summing to 5.8 min.", "r²SCAN single point, 4 runs (spin-polarised): from 13 s (8 atoms, 972 k-points) to 33 s (16 atoms, 144 k-points, light settings) on 16 vCPUs (AMD EPYC), summing to 84 s.", "r²SCAN single point with band energies (16 atoms, 486 k-points, bands at 102 k-points, spin-polarised): 42 s on 16 vCPUs (AMD EPYC).", "r²SCAN single point with density of states (16 atoms, 144 k-points, 1,152-point k-mesh for the density of states, spin-polarised): 92 s on 16 vCPUs (Intel Xeon).", "r²SCAN+SOC single point with density of states (16 atoms, 144 k-points, 1,152-point k-mesh for the density of states): 63 s on 16 vCPUs (AMD EPYC).", "Together these used 10 vCPU-hours."]}}